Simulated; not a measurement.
{"formula": "C13H23BN2", "space_group": "P2_1", "property": "a calculation that gave no result", "of": {"calculation": "a switching path"}, "method": {"name": "a switching path, for the crystal as relaxed in r²SCAN+rVV10", "program": "The DFT code for the ground state"}, "notes": ["The remaining notes are on the crystal's structure and ground state.", "In a crystal of molecules, the gap in r²SCAN+rVV10 was typically 35 to 45% narrower than by G₀W₀ in our tests."], "structure": {"cell": {"a": 9.077, "b": 6.896, "c": 9.414, "beta": 101.15}, "sites": [["C", "2a", 0.0039, 0, 0.4308], ["C", "2a", 0.0826, 0.4557, 0.3619], ["C", "2a", 0.1242, 0.9985, 0.5409], ["C", "2a", 0.165, 0.951, 0.808], ["C", "2a", 0.1591, 0.5649, 0.1072], ["C", "2a", 0.2118, 0.468, 0.9788], ["C", "2a", 0.2509, 0.7516, 0.1551], ["C", "2a", 0.2716, 0.4672, 0.5944], ["C", "2a", 0.3513, 0.7374, 0.3051], ["C", "2a", 0.3576, 0.3637, 0.2831], ["C", "2a", 0.374, 0.3961, 0.016], ["C", "2a", 0.4045, 0.2681, 0.1507], ["C", "2a", 0.4481, 0.5539, 0.326], ["H", "2a", -0.0035, 0.0189, 0.316], ["H", "2a", 0.0422, 0.6081, 0.0674], ["H", "2a", 0.1056, 0.8665, 0.8764], ["H", "2a", 0.1146, 0.2515, 0.1871], ["H", "2a", 0.136, 0.3461, 0.9425], ["H", "2a", 0.1757, 0.8761, 0.1546], ["H", "2a", 0.2013, 0.5691, 0.8873], ["H", "2a", 0.2423, 0.0143, 0.5416], ["H", "2a", 0.1941, 0.0919, 0.8582], ["H", "2a", 0.2677, 0.8763, 0.7961], ["H", "2a", 0.2659, 0.4083, 0.7005], ["H", "2a", 0.2792, 0.7391, 0.3859], ["H", "2a", 0.321, 0.6122, 0.608], ["H", "2a", 0.3219, 0.7877, 0.0765], ["H", "2a", 0.3415, 0.3748, 0.5421], ["H", "2a", 0.3432, 0.1313, 0.1278], ["H", "2a", 0.3872, 0.258, 0.3715], ["H", "2a", 0.4037, 0.3177, 0.924], ["H", "2a", 0.4217, 0.8675, 0.3256], ["H", "2a", 0.4495, 0.5217, 0.0322], ["H", "2a", 0.4634, 0.0688, 0.7382], ["H", "2a", 0.4756, 0.7295, 0.8256], ["H", "2a", 0.5068, 0.5473, 0.4393], ["B", "2a", 0.1768, 0.4029, 0.2381], ["N", "2a", 0.0695, 0.9719, 0.6663], ["N", "2a", 0.121, 0.4742, 0.508]], "relaxed_in": "r²SCAN+rVV10", "starting_structure": "a measured one from the Crystallography Open Database"}, "ground_state": {"method": "r²SCAN+rVV10", "program": "dft", "energy_above_hull_meV_per_atom": 170, "magnetic_order": "none"}, "notes_on_the_results": {"notes": ["The polarisation would be the change from a reference, a non-polar structure halfway to the reversed crystal, and each near one that DFT was given couldn't be relaxed, or changed too far as it relaxed. The search went on to far references, which take a large shear, or a shift of over 1.2 Å for some atom or 0.56 Å as a root mean square, but any that DFT was given couldn't be relaxed, or changed too far as it relaxed.", "The remaining notes are on the crystal's structure and ground state.", "Its volume ends 6% smaller than in the measured structure from which it began. The calculation leaves out thermal and zero-point expansion."]}, "run_times": {"this_calculation": ["r²SCAN+rVV10 relaxation, unconverged, 2 runs (78 atoms): 65 s (16 k-points, 30 steps) and 3.3 min (18 k-points, 31 steps) on 16 vCPUs.", "r²SCAN+rVV10 relaxation, 5 runs (78 atoms): from 20 s (72 k-points, 2 steps) to 1.7 min (144 k-points, 8 steps) on 16 vCPUs, summing to 5.7 min.", "Together these used 2.7 vCPU-hours."]}}